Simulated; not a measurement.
{"formula": "Ba2(C3O3N3)(OCN)", "space_group": "P-1", "property": "dielectric response", "method": {"name": "r²SCAN perturbation theory, at 0 K", "program": "dft", "known_error": "In our tests against measurements, in r²SCAN, electronic permittivities of main-group and closed-shell compounds were typically 4% too high (65 crystals), and static ones under 20 were 4% off (85, mostly measured at room temperature)."}, "notes": ["The indices and the reflectance, at normal incidence, hold well below the gap and above the vibrations, and the polarisability is by Clausius and Mossotti's relation. A single permittivity is a mean over directions, and the single index and the reflectance follow from the mean electronic permittivity. The principal indices are listed lowest first, and the birefringence is their spread.", "Tensors have x along a and y in the plane of a and b, and a Born tensor is that of the atom at its site's listed position, with a row for each direction of the field. An element's sites are numbered in the structure's order.", "The listed frequencies are harmonic, at Γ and transverse, with each degenerate set given once. Stability away from Γ wasn't calculated.", "The remaining notes are on the crystal's structure and ground state.", "A real form can lie above another if it is made at high pressure or temperature. DFT can also misrank two forms, as r²SCAN puts rutile above anatase, and hcp Co above bcc.", "The gap in r²SCAN is typically 20 to 30% too narrow, by our tests."], "structure": {"cell": {"a": 6.937, "b": 7.123, "c": 9.141, "alpha": 83.25, "beta": 76.47, "gamma": 61.22}, "sites": [["Ba", "2i", 0.1203, 0.1906, 0.1268], ["Ba", "2i", 0.2399, 0.2156, 0.6227], ["C", "2i", 0.2063, 0.756, 0.5086], ["C", "2i", 0.2271, 0.6935, 0.1537], ["C", "2i", 0.4019, 0.4278, 0.8505], ["C", "2i", 0.4416, 0.3498, 0.2349], ["O", "2i", 0.0345, 0.8471, 0.1361], ["O", "2i", 0.1012, 0.6571, 0.5556], ["O", "2i", 0.2299, 0.3941, 0.8734], ["O", "2i", 0.4526, 0.17, 0.285], ["N", "2i", 0.2366, 0.5074, 0.2138], ["N", "2i", 0.3023, 0.8568, 0.4616], ["N", "2i", 0.3743, 0.6213, 0.7944], ["N", "2i", 0.4055, 0.7314, 0.1167]], "relaxed_in": "r²SCAN", "starting_structure": "a measured one from the Crystallography Open Database"}, "values": {"static_permittivity": 8.38, "electronic_permittivity": 3.05, "ionic_permittivity": 5.32, "refractive_index": 1.75, "principal_refractive_indices": [1.575, 1.784, 1.871], "birefringence": 0.296, "reflectance_below_the_gap": 0.074, "electronic_polarisability_Å3_per_formula_unit": 18.7, "static_permittivity_tensor": [[8.84, 0.13, -0.22], [0.13, 7.9, -0.39], [-0.22, -0.39, 8.39]], "electronic_permittivity_tensor": [[3.39, 0.09, -0.18], [0.09, 3.18, -0.24], [-0.18, -0.24, 2.59]], "born_charges_e": [{"site": "Ba1", "mean": 2.8, "tensor": [[2.9, 0.04, -0.05], [0.21, 3.03, -0.14], [0, -0.12, 2.47]]}, {"site": "Ba2", "mean": 2.87, "tensor": [[3.02, 0.19, -0.06], [-0.05, 2.9, 0.13], [-0.16, 0.02, 2.7]]}, {"site": "C1", "mean": 1.18, "tensor": [[1.96, 1.15, -0.75], [1.16, 0.96, -0.6], [-0.68, -0.54, 0.62]]}, {"site": "C2", "mean": 1.83, "tensor": [[2.49, -0.68, -0.24], [-0.74, 2.44, -0.6], [-0.2, -0.54, 0.57]]}, {"site": "C3", "mean": 1.9, "tensor": [[3.33, 0.06, -0.3], [-0.02, 1.77, -0.58], [-0.33, -0.54, 0.59]]}, {"site": "C4", "mean": 1.94, "tensor": [[2.25, 0.4, -0.36], [0.48, 2.84, -0.91], [-0.46, -0.98, 0.73]]}, {"site": "O1", "mean": -1.75, "tensor": [[-2.02, 0.73, 0], [0.72, -2.11, 0.18], [-0.04, 0.23, -1.13]]}, {"site": "O2", "mean": -1.35, "tensor": [[-1.94, -0.83, 0.5], [-0.84, -1.21, 0.45], [0.42, 0.38, -0.92]]}, {"site": "O3", "mean": -1.83, "tensor": [[-2.99, -0.38, 0.28], [-0.26, -1.24, 0.06], [0.27, 0.07, -1.26]]}, {"site": "O4", "mean": -1.77, "tensor": [[-1.35, -0.51, 0.12], [-0.49, -2.68, 0.79], [0.16, 0.81, -1.28]]}, {"site": "N1", "mean": -1.55, "tensor": [[-1.47, 0.24, 0.08], [0.22, -2.4, 0.44], [0.08, 0.43, -0.77]]}, {"site": "N2", "mean": -1.26, "tensor": [[-1.62, -0.47, 0.25], [-0.45, -1.22, 0.11], [0.32, 0.11, -0.93]]}, {"site": "N3", "mean": -1.49, "tensor": [[-2.17, -0.47, 0.41], [-0.46, -1.55, 0.5], [0.46, 0.45, -0.76]]}, {"site": "N4", "mean": -1.52, "tensor": [[-2.4, 0.55, 0.13], [0.53, -1.54, 0.16], [0.15, 0.22, -0.62]]}], "infrared_active_frequencies_cm-1": [63, 79, 94, 109, 123, 134, 150, 160, 169, 174, 182, 187, 192, 220, 249, 264, 279, 461, 476, 597, 605, 612, 627, 715, 748, 807, 811, 839, 978, 1135, 1141, 1243, 1275, 1404, 1429, 1470, 1488, 1549, 2242], "permittivity_that_each_adds": [0.22, 0.11, 0.96, 0.33, 0.41, 1.08, 1.07, 0.06, 0.29, 0.05, 0.02, 0.17, 0.03, 0.01, 0.01, 0.0, 0.11, 0.01, 0.01, 0.0, 0.0, 0.01, 0.01, 0.0, 0.0, 0.0, 0.0, 0.02, 0.0, 0.01, 0.01, 0.0, 0.0, 0.06, 0.1, 0.08, 0.04, 0.0, 0.02], "other_optical_frequencies_cm-1": [51, 59, 70, 83, 90, 108, 118, 128, 131, 148, 151, 162, 172, 174, 187, 204, 207, 236, 265, 303, 460, 478, 598, 606, 615, 635, 717, 745, 800, 805, 850, 978, 1135, 1140, 1244, 1275, 1420, 1437, 1463, 1476, 1561, 2227], "highest_polar_longitudinal_frequency_cm-1": 2267}, "ground_state": {"method": "r²SCAN", "program": "dft", "energy_above_hull_meV_per_atom": 28, "magnetic_order": "none"}, "notes_on_the_results": {"notes": ["Of the 5.32 that the ions add to the mean permittivity, 1.08 comes from the vibration at 134 cm⁻¹ (kinetic energy 37% Ba, 26% O, 21% N and 16% C), 1.07 from that at 150 cm⁻¹ (32% Ba, 28% O, 23% N and 17% C) and 0.96 from that at 94 cm⁻¹ (62% Ba, 15% O and 14% N). The lowest vibration that adds 0.1 or more is at 63 cm⁻¹ (65% Ba, 15% N and 11% O), and adds 0.22. The polar vibrations' mean frequency, weighted by what each adds and taken over inverse squares, is 120 cm⁻¹.", "The lowest optical vibration's kinetic energy is 63% Ba, 18% O and 11% N, and the highest one's 69% C and 25% N.", "The structure's symmetry forbids piezoelectricity.", "The remaining notes are on the crystal's structure and ground state.", "The crystal lies 28 meV per atom above another structure of this formula, one from the Materials Project in space group R-3c."]}, "run_times": {"this_property": ["r²SCAN DFPT Γ-point phonons, permittivity and Born charges with their ground state (28 atoms, 40 k-points, further k-points of its own for the field's response): 80 s on 16 vCPUs (AMD EPYC)."]}}